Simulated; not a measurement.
{"formula": "NiCl3", "space_group": "P312", "property": "refractive index and optical absorption", "method": {"name": "r²SCAN+U+rVV10 by independent particles, moved to HSE06's gap, without excitons, local fields, phonons or spin–orbit coupling", "program": "dft", "known_error": "We have no test on magnets, and in our tests on 54 other crystals with direct gaps over 1.2 eV, it missed the refractive index measured below the gap by 3% on average."}, "notes": ["The onsets share the error of HSE06's gap. In our tests on 44 magnetic insulators of 3d metals, HSE06 missed the measured gap, mostly an edge of absorption, by 0.7 eV on average, and was usually too wide.", "The remaining notes are on the crystal's structure and ground state.", "In our tests on five chlorides and bromides, the gap in r²SCAN with a U was up to 1.5 eV too narrow.", "r²SCAN+U+rVV10 can choose the wrong magnetic order, or give one to a crystal that really has none."], "caution": "Some of these results are doubtful; see the notes after them.", "values": {"refractive_index_at_long_wavelengths": 2.47, "electronic_permittivity": 6.08, "refractive_index_at_589_nm": 3.14, "refractive_index_at_589_nm_by_polarisation": {"across c": 3.12, "along c": 3.19}, "birefringence_at_long_wavelengths": 0.115, "birefringence_at_589_nm": 0.071, "abbe_number": null, "onset_of_direct_absorption_at_1_per_μm_eV": 1.89, "onset_above_band_gap_eV": 0.12, "onset_of_direct_absorption_at_10_per_μm_eV": 2.06, "direct_absorption_at_589_nm_per_μm": 8.3, "efficiency_of_an_ideal_solar_cell_0.5_μm_thick_by_direct_absorption_percent": 23.8}, "structure": {"cell": {"a": 5.877, "c": 16.87}, "sites": [["Ni", "1a", 0, 0, 0], ["Ni", "1c", "1/3", "2/3", 0], ["Ni", "2g", 0, 0, 0.3288], ["Ni", "2i", "2/3", "1/3", 0.3288], ["Cl", "6l", 0.0307, 0.3532, 0.0769], ["Cl", "6l", 0.3531, 0.0287, 0.4053], ["Cl", "6l", 0.3533, 0.0318, 0.7483]], "relaxed_in": "r²SCAN+U+rVV10 (U = 2.4 eV on Ni)", "starting_structure": "a guess, made by putting other elements into another crystal's structure, and relaxing or resizing it with learned potentials"}, "ground_state": {"method": "r²SCAN+U+rVV10", "program": "dft", "energy_above_hull_meV_per_atom": 140, "magnetic_order": "ferrimagnetic", "kind_of_order_is_decided_in_this_method": false}, "notes_on_the_results": {"notes": ["Every transition is moved up by 0.95 eV, which makes the least direct gap 1.81 eV, as in HSE06. The band gap in HSE06 is 1.77 eV, and without phonons nothing is absorbed between the two.", "The transition across r²SCAN+U+rVV10's least direct gap, at M, is forbidden or nearly so: its Kane energy 2|p|²/m is under 0.01 eV. The first transition at that point whose mean Kane energy is 1 eV or more lies 2.49 eV higher.", "The polarisations' onsets lie close together: their spread, from where one reaches 1 per μm to where all do, is 0.03 eV.", "Up to 9 eV, the mean ε₂, smoothed by 0.1 eV, has peaks of 9.5 at 2.5 eV, 5.0 at 3.5 eV and 4.7 at 5.4 eV.", "Light of 589 nm lies above the direct gap, so the index there is the real part of a complex one, which we haven't tested and which can change fast with the wavelength. The mean index doesn't rise from 656 nm to 486, where it is 3.12 and 2.75, so it has no Abbe number.", "Sunlight (AM1.5G) offers 20.3 mA/cm² above the band gap of 1.77 eV, of which a film 500 nm thick on a mirror, with no reflection at its front, absorbs 17.6. With only the radiative loss of a perfect absorber with that gap, a film's efficiency would be 23.8%. That is as uncertain as the absorption near the edge.", "The shift exceeds the gap that it corrects, so the strength of the absorption near the edge is uncertain. Where that absorption is strong, the index is uncertain too, even at long wavelengths. In a magnet one shift for all transitions is crude, and those within an ion's own shell, which colour many such crystals, are missing. Local fields would lower the index and the absorption most for light polarised perpendicular to its layers. In our tests on four layered semiconductors, that index less the one within the layers was 0.2 to 0.6 too high, so a large birefringence may be half the real one, and a small one many times too small or of the wrong sign.", "The remaining notes are on the crystal's structure and ground state.", "The magnetic order is undecided, since the lowest states are too close to rank with confidence.", "The gap depends on the order: in r²SCAN+U+rVV10 and on the same k-points, another state, with opposed spins and no net moment, has a gap that is 0.06 eV wider."]}, "run_times": {"this_property": ["HSE06 single point with band energies (24 atoms, 12 k-points, bands at 5 k-points, spin-polarised): 3.4 min on 16 vCPUs (Intel Xeon).", "r²SCAN+U+rVV10 single point with independent-particle optics (24 atoms, 96 k-points, 244 bands, k·p interpolation between the k-points, spin-polarised): 3.0 min on 16 vCPUs (Intel Xeon).", "r²SCAN+U+rVV10 single point with independent-particle optics (24 atoms, 96 k-points, 1 k-point for the optics, 64 empty bands, spin-polarised): 3.6 min on 16 vCPUs (Intel Xeon).", "Together these used 2.6 vCPU-hours."]}}